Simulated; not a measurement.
{"series": "ZrO2 with 4 La on cation sites and 2 anion vacancies, in a cell of 32 formula units, stress-free", "what_changes": "the dopants' arrangement", "about": "These values are gathered from the members' own records, and the series may have further members that aren't given here. A pair of members is compared in the methods that have both. The methods disagree on it if two put it in opposite orders, each by more than any stated margin, and it's otherwise too close to tell if one is within that margin. Signs are counted likewise. A percentage is null where the mean size is within the margin. Agreement between methods doesn't show that they're right.", "quantities": [{"quantity": "the monoclinic (P2₁/c) phase's energy over the polar phase's, in meV per formula unit"}, {"quantity": "the tetragonal (P4₂/nmc) phase's energy over the polar phase's, in meV per formula unit"}, {"quantity": "the polar phase's gap, in eV", "methods_and_checks": ["DFT, from structures that the learned potential PET-MAD proposed. Each semilocal functional has its own relaxations, and any other method is a single point on those of r²SCAN+rVV10. The gap counts a defect's level. The nearest checks against measurements follow. The HSE06 gap, against a film of Hf0.5Zr0.5O2: 6% too high on 1 value (mark 10%). This met our marks."], "members": [{"member": "in quasi-random arrangement 1", "note": "Its own record lists a doubt. The cell that is listed as the polar phase is strongly distorted, and lies 39% of the way to the tetragonal phase.", "r²SCAN+rVV10": 4.05, "r²SCAN": 4.09, "PBEsol": 3.57, "LDA": 3.54, "HSE06": 5.16}, {"member": "in quasi-random arrangement 2", "note": "The polar phase isn't kept in LDA. Its own record lists a doubt. The cell that is listed as the polar phase is strongly distorted, and lies 27% of the way to the antipolar phase.", "r²SCAN+rVV10": 3.79, "r²SCAN": 3.83, "PBEsol": 3.35, "HSE06": 4.87}, {"member": "in quasi-random arrangement 3", "r²SCAN": 4.13, "PBEsol": 3.62, "LDA": 3.61, "HSE06": 5.19}, {"member": "clustered on neighbouring sites", "note": "The polar phase isn't kept in LDA. Its own record lists a doubt. The cell that is listed as the polar phase is strongly distorted, and lies 33% of the way to the tetragonal phase.", "r²SCAN+rVV10": 4.01, "r²SCAN": 4.04, "PBEsol": 3.57, "HSE06": 5.09}, {"member": "filling adjacent cation planes in turn, normal to the polar phase's a axis", "note": "The polar phase isn't kept in LDA. Its own record lists a doubt. Of two searches for the stress-free polar phase, before any neutral vacancy was added, the less distorted cell was kept, which lay 23% of the way to another phase or variant. The other, at 27%, was 6 meV per formula unit lower in r²SCAN+rVV10.", "r²SCAN": 4.14, "PBEsol": 3.63, "HSE06": 5.21}, {"member": "filling adjacent cation planes in turn, normal to the polar phase's b axis", "note": "The polar phase isn't kept in r²SCAN.", "r²SCAN+rVV10": 3.87, "PBEsol": 3.51, "LDA": 3.49, "HSE06": 5.01}, {"member": "filling adjacent cation planes in turn, normal to the polar phase's c axis", "note": "No value, as the polar phase distorted past our own limits for counting it as that phase, or changed its variant."}]}, {"quantity": "the barrier to uniform reversal across the cation planes, in meV per formula unit"}, {"quantity": "the barrier on the lowest free path found, in meV per formula unit"}, {"quantity": "the polarisation that reverses across the cation planes, in μC/cm²", "methods_and_checks": ["DFT, from structures that the learned potential PET-MAD proposed. Each semilocal functional has its own relaxations, and any other method is a single point on those of r²SCAN+rVV10. The nearest checks against measurements follow, for r²SCAN+rVV10. The polarisation by the tetragonal route, against spontaneous ones inferred from Y-doped HfO2 films: 12% off on 3 values (mark 20%). This met our marks. That polarisation, against √3 times the remanent one of (111) HfO2 films with Ce, Y or Zr: 2.1 times as large on 5 values (mark 20%); the changes are 46% off; 2 of 2 go the right way. This missed our marks. A remanent value counts only the part of a film that is polar and switches."], "members": [{"member": "in quasi-random arrangement 1", "note": "No value, as the reversed state relaxed to a structure nearer to the tetragonal phase."}, {"member": "in quasi-random arrangement 2", "note": "The polar phase isn't kept in LDA. Its own record lists a doubt. The cell that is listed as the polar phase is strongly distorted, and lies 27% of the way to the antipolar phase. On the route across the cation planes, in r²SCAN+rVV10, r²SCAN and PBEsol, an atom ends on another site than its own, as when it fills a vacancy. That hop is part of the route's energies and of the charge that it moves.", "r²SCAN": 67.7, "PBEsol": 67.7}, {"member": "in quasi-random arrangement 3", "note": "Its own record lists a doubt. On the route across the cation planes, in r²SCAN+rVV10, r²SCAN, PBEsol and LDA, an atom ends on another site than its own, as when it fills a vacancy. That hop is part of the route's energies and of the charge that it moves.", "r²SCAN+rVV10": 66.5, "r²SCAN": 68.0, "PBEsol": 67.1, "LDA": 67.7}, {"member": "clustered on neighbouring sites", "note": "No value, as the reversed state relaxed to a structure nearer to the tetragonal phase."}, {"member": "filling adjacent cation planes in turn, normal to the polar phase's a axis", "note": "The polar phase isn't kept in LDA. Its own record lists a doubt. Of two searches for the stress-free polar phase, before any neutral vacancy was added, the less distorted cell was kept, which lay 23% of the way to another phase or variant. The other, at 27%, was 6 meV per formula unit lower in r²SCAN+rVV10. On the route across the cation planes, in r²SCAN+rVV10, r²SCAN and PBEsol, an atom ends on another site than its own, as when it fills a vacancy. That hop is part of the route's energies and of the charge that it moves.", "r²SCAN+rVV10": 68.9, "r²SCAN": 70.1, "PBEsol": 69.2}, {"member": "filling adjacent cation planes in turn, normal to the polar phase's b axis", "note": "The polar phase isn't kept in r²SCAN. Its own record lists a doubt. In LDA, the reversed state of the route across the cation planes relaxed to a structure nearer to the tetragonal phase. On the route across the cation planes, in r²SCAN+rVV10 and PBEsol, an atom ends on another site than its own, as when it fills a vacancy. That hop is part of the route's energies and of the charge that it moves.", "r²SCAN+rVV10": 65.2, "PBEsol": 67.7}, {"member": "filling adjacent cation planes in turn, normal to the polar phase's c axis", "note": "No value, as the polar phase distorted past our own limits for counting it as that phase, or changed its variant."}]}]}